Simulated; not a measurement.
{"formula": "Li3AgNp2S6", "space_group": "C2/m", "property": "electric field gradients and quadrupole couplings", "method": {"name": "r²SCAN", "program": "dft", "known_error": "In our tests on 74 crystals, none a known magnet or with a U, 83 quadrupole couplings lay typically 10% from the measured ones, but small ones can be far off, and in four salts with nearly degenerate d orbitals Fe's Mössbauer splittings were mostly 1.6 to 3 times too large."}, "notes": ["The gradients are for atoms at rest. Vzz is the tensor's principal value of largest size. A coupling is the size of eQVzz/h, for the isotope's tabulated quadrupole moment Q (Stone, IAEA, INDC(NDS)-0833, 2021). A site's number counts its element's sites in the structure's order.", "Spin–orbit coupling is left out, which can move the gradients at and beside Np. In our tests it moved some heavy elements' by next to nothing, and Bi's in Bi₂Se₃ by over half.", "The gradients are those of the magnetic state, whose order, uneven filling of the orbitals or slight distortion can give a site a gradient or an asymmetry that the structure's symmetry forbids. Where it makes a site's atoms differ, the largest is given. An NQR line leaves out the hyperfine field of that order, which would split it.", "The remaining notes are on the crystal's structure and ground state.", "A partly filled 5f shell has several states in r²SCAN, and a calculation can end in one that is up to 0.1 eV per atom above the lowest, with another gap and another ranking of the magnetic orders.", "The ground state's moments on neptunium are the spins alone, without the orbital moments that spin–orbit coupling brings. The real moments on neptunium, and their order, may be quite different, or they may vanish.", "r²SCAN puts the filled 5f levels of neptunium too high and the empty ones too low, so the real gap may be much wider than r²SCAN's.", "r²SCAN can choose the wrong magnetic order, or give one to a crystal that really has none."], "caution": "Some of these results are doubtful; see the notes after them.", "values": {"sites": {"Li1": {"Vzz_1e21_V_per_m2": 0.067, "asymmetry": 0.46, "Vzz_axis": "towards a neighbouring S", "isotope": "7Li", "quadrupole_coupling_size_MHz": 0.065, "highest_NQR_line_MHz": 0.033}, "Li2": {"Vzz_1e21_V_per_m2": -0.1, "asymmetry": 0.28, "Vzz_axis": "towards a neighbouring S", "isotope": "7Li", "quadrupole_coupling_size_MHz": 0.097, "highest_NQR_line_MHz": 0.049}, "Ag": {"Vzz_1e21_V_per_m2": 2.95, "asymmetry": 0.16}, "Np": {"Vzz_1e21_V_per_m2": null}, "S1": {"Vzz_1e21_V_per_m2": 0.86, "asymmetry": 0.9, "isotope": "33S", "quadrupole_coupling_size_MHz": 1.44, "highest_NQR_line_MHz": 0.81}, "S2": {"Vzz_1e21_V_per_m2": 2.83, "asymmetry": 0.09, "isotope": "33S", "quadrupole_coupling_size_MHz": 4.75, "highest_NQR_line_MHz": 2.38}, "S3": {"Vzz_1e21_V_per_m2": -3.77, "asymmetry": 0.15, "isotope": "33S", "quadrupole_coupling_size_MHz": 6.32, "highest_NQR_line_MHz": 3.17}}}, "structure": {"cell": {"a": 16.467, "b": 3.951, "c": 7.65, "beta": 104.39}, "sites": [["Li", "2a", 0, 0, 0], ["Li", "4i", 0.3395, 0, 0.6713], ["Ag", "2c", 0, 0, 0.5], ["Np", "4i", 0.3437, 0, 0.1901], ["S", "4i", 0.1693, 0, 0.0697], ["S", "4i", 0.1723, 0, 0.5817], ["S", "4i", 0.4969, 0, 0.7571]], "relaxed_in": "r²SCAN", "starting_structure": "a calculated one from the Alexandria database"}, "ground_state": {"method": "r²SCAN", "program": "dft", "energy_above_hull_meV_per_atom": 26, "magnetic_order": "antiferromagnetic"}, "notes_on_the_results": {"notes": ["In 10²¹ V/m², Vzz comes out as +11.5 (asymmetry 0.35) at Np. That isn't given as a value, since the f shell may be partly filled, and this calculation can't be relied on for which of its orbitals are filled.", "Where the asymmetry is near 1, Vzz's sign and axis say little."]}, "run_times": {"this_property": ["r²SCAN single point with electric field gradients (24 atoms, 144 k-points, spin-polarised): 3.8 min on 16 vCPUs (Intel Xeon)."]}}